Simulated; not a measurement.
{"molecule": "Ni(C2Me2)(CO)3", "what": "The cross section and rate for the ionisation of (2-butyne)tricarbonylnickel by electrons, with its polarisability, in the gas", "formula": "C7H6NiO3", "ligands": {"C2Me2": "2-butyne", "CO": "carbonyl"}, "about": "Each species is calculated as one molecule in vacuum, in its lowest form found. Molecules are chosen to fill series, and some have never been made.", "series": ["The ions of M(C2Me2)(CO)3, in the gas", "The ions of Ni(CO)3L (L neutral), in the gas"], "method": {"structure": "The lowest form found of the neutral, a singlet, from starts that the learned potential OrbMol-v2 proposed. It was relaxed in ωB97X-D3(BJ), in PySCF.", "cross_section": "The binary-encounter-Bethe (BEB) model of Kim and Rudd (Phys. Rev. A 50, 3954), a formula with no fitted constant, on the binding and kinetic energies of Hartree–Fock orbitals from PySCF 2.15.1. Those are in def2-TZVP. The level with the largest share (75%) of the orbital that ωB97X-D3(BJ)'s ion lacks is moved to ωB97M-V's vertical ionisation energy, as is any that lies above that, and the others keep Hartree–Fock's energies, which are often too deep. The rates depend strongly on those levels, so they're rougher than the peak. It's the total over all the ions that a collision gives, but leaves out excitation followed by autoionisation. Orbitals of like energies are listed together. Atoms beyond Ne have that basis uncontracted, and SBKJC core potentials, after Huo and Kim (Chem. Phys. Lett. 319, 576). Ionisation from those cores is left out.", "on_G₀W₀'s_levels": "The same sum, on ωB97X-D3(BJ)'s orbitals in that basis, with their binding energies from PySCF's G₀W₀ (density-fitted, by analytic continuation), and with no level moved. Each estimates a band of the photoelectron spectrum, without spin–orbit coupling, though beyond about 20 eV a real band often breaks up into satellites. Levels that DFT puts deeper than 40 eV only keep DFT's energies, and are marked so. A level's make-up is Löwdin's, in the free atoms' orbitals.", "dipole_and_polarisability": "ωB97M-V without its VV10 term, in PySCF, with all electrons in x2c-TZVPPall and diffuse functions. The polarisability is the electronic part alone, from the dipole in small static fields."}, "checks_against_measurements": ["On 1 measured peak cross section of a transition metal's compound, BEB on Hartree–Fock's levels is off by 0.30 Å² (2.0%), but that is too few to judge. BEB on G₀W₀'s levels is off by 9.7%.", "The rates, and the cross sections away from the peak, aren't checked.", "On 23 measured first photoelectron bands of transition metals' compounds (mostly closed shells), G₀W₀ is off by a mean of 0.25 eV (2.6%) and at most 0.7 eV, which passes the limit of 5% that was set beforehand. Their deeper levels aren't checked.", "On 16 measured polarisabilities (of hydrides, halides, three metallocenes and OsO4), ωB97M-V is off by a mean of 0.31 Å³ (3.6%), which passes the limit of 6% that was set beforehand, as do its trends. It had no case like this one, so this counts as unchecked."], "doubts": ["Some of these results are doubtful; see the notes after them."], "vertical_ionisation_energy_eV": {"ωB97M-V": 7.2, "PBE0-D3(BJ)": 7.3, "r²SCAN-D4": 7.67, "B2GP-PLYP-D3(BJ)": 9.3}, "Hartree–Fock_orbitals_[binding_eV,kinetic_eV,electrons]": [[9.1, 141.8, 2], [9.5, 133.6, 2, "moved to the ionisation energy"], [9.7, 137.1, 2], [10.6, 109.0, 2], [11.4, 195.5, 2], [12.1, 104.2, 2], [12.4, 170.0, 2], [15.9, 29.9, 4], [16.4, 34.0, 4], [16.6, 41.6, 2], [16.8, 70.0, 4], [17.2, 52.8, 12], [18.2, 45.2, 2], [18.3, 40.0, 2], [21.7, 69.4, 6], [25.5, 41.5, 2], [27.6, 36.4, 2], [29.6, 42.5, 2], [40.8, 77.7, 6], [84.9, 125.7, 6], [130.8, 66.3, 2], [307.6, 436.0, 14], [561.8, 794.4, 6]], "BEB_cross_section_Å²": {"8 eV": 0.0726, "10 eV": 0.326, "12 eV": 0.794, "15 eV": 1.71, "20 eV": 4.43, "30 eV": 10.3, "50 eV": 16.4, "70 eV": 18.6, "100 eV": 19.3, "200 eV": 17.0, "500 eV": 10.9, "1000 eV": 6.91}, "its_peak": {"eV": 98, "Å²": 19.3}, "BEB_rate_coefficient_for_Maxwellian_electrons_m³_per_s": {"kT = 2 eV": {"value": 4.6e-16, "with_the_methods'_highest_and_lowest_ionisation_energies": [2.6e-16, 4.6e-16]}, "kT = 3 eV": {"value": 3e-15, "with_the_methods'_highest_and_lowest_ionisation_energies": [2.2e-15, 3e-15]}, "kT = 5 eV": {"value": 1.8e-14, "with_the_methods'_highest_and_lowest_ionisation_energies": [1.6e-14, 1.8e-14]}, "kT = 10 eV": {"value": 1e-13, "with_the_methods'_highest_and_lowest_ionisation_energies": [9.7e-14, 1e-13]}}, "on_G₀W₀'s_levels": {"G₀W₀_levels_[binding_eV,kinetic_eV,electrons,make-up]": [[7.5, 159.2, 2, "55% Ni 3d, 23% C 2p"], [7.8, 154.0, 4, "56% Ni 3d, 24% C 2p"], [8.7, 198.7, 2, "85% Ni 3d"], [8.8, 151.5, 2, "59% Ni 3d, 28% C 2p"], [10.2, 106.7, 2, "47% C 2p, 40% Ni 3d"], [10.8, 81.7, 2, "58% C 2p, 27% Ni 3d"], [14.7, 38.3, 4, "53% C 2p, 28% H 1s"], [14.8, 55.6, 6, "42% C 2p"], [15.2, 39.7, 2, "79% C 2p"], [15.2, 43.7, 2, "50% C 2p, 21% O 2p"], [15.7, 49.1, 2, "56% O 2p, 36% C 2p"], [15.7, 53.2, 10, "62% O 2p, 32% C 2p"], [16.1, 48.3, 2, "34% C 2p, 33% O 2p"], [16.6, 39.1, 2, "59% C 2p"], [18.7, 72.0, 4, "56% O 2p, 20% O 2s"], [18.9, 61.4, 2, "37% O 2p, 27% C 2s"], [22.4, 42.9, 2, "40% C 2p, 38% C 2s"], [24.2, 37.4, 2, "53% C 2s, 25% H 1s"], [25.4, 42.9, 2, "77% C 2s"], [34.6, 78.8, 6, "58% O 2s"], [73.5, 125.6, 6, "99% Ni 3p", "DFT's"], [114.3, 66.1, 2, "97% Ni 3s", "DFT's"], [281.3, 435.4, 14, "99% C 1s", "DFT's"], [525.1, 793.7, 6, "100% O 1s", "DFT's"]], "BEB_cross_section_Å²": {"8 eV": 0.0622, "10 eV": 0.623, "12 eV": 1.42, "15 eV": 2.61, "20 eV": 6.73, "30 eV": 13.6, "50 eV": 20.3, "70 eV": 22.5, "100 eV": 23.0, "200 eV": 19.9, "500 eV": 12.7, "1000 eV": 8.0}, "its_peak": {"eV": 92, "Å²": 23.0}, "BEB_rate_coefficient_for_Maxwellian_electrons_m³_per_s": {"kT = 2 eV": 7.7e-16, "kT = 3 eV": 4.7e-15, "kT = 5 eV": 2.7e-14, "kT = 10 eV": 1.4e-13}, "agreement": "Its first level, at 7.46 eV, is 4% above ωB97M-V's vertical ionisation energy. Its peak is 19% above that on Hartree–Fock's levels, and its rate at kT = 3 eV is 60% above theirs."}, "in_ωB97M-V": {"dipole_moment_D": 2.8, "mean_polarisability_Å³": 17.9}, "atoms_in_ωB97X-D3(BJ)_Å": "Ni 0.000 0.000 0.000; C -2.763 1.530 -0.660; C -1.511 1.585 0.116; C -0.585 1.902 0.862; C 0.325 2.565 1.812; H -2.553 1.475 -1.739; H -3.356 0.644 -0.387; H -3.368 2.429 -0.467; H 0.495 1.932 2.696; H 1.303 2.756 1.345; H -0.100 3.525 2.143; C 1.531 0.563 -0.840; O 2.485 0.903 -1.363; C 0.365 -0.860 1.572; O 0.594 -1.408 2.545; C -0.978 -1.059 -1.084; O -1.600 -1.727 -1.768", "notes_on_the_results": {"doubts": ["The double hybrid lies 1.63 eV outside the other functionals' range for the vertical ionisation energy. Either side may be wrong, as where one determinant describes a species badly."]}, "run_times": ["ωB97X-D3(BJ) relaxations of a neutral species, with its vibrations, and its single points in four functionals and with spin–orbit coupling, and its ions at that structure, its Hartree–Fock orbitals and its dipole in small fields, in PySCF (17 atoms): 1,346 s on 8 vCPUs (AMD EPYC).", "ωB97X-D3(BJ) single points of a neutral and its cation, with the neutral's Hartree–Fock orbitals and G0W0 levels, in PySCF (17 atoms): 363 s on 8 vCPUs (AMD EPYC)."]}